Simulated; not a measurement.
{"formula": "La2GeSi", "space_group": "Amm2", "property": "relaxed structure and formation energy", "method": {"name": "r²SCAN", "program": "dft", "known_error": "On alloys and other crystals with few anions or none in our tests, it missed measured formation enthalpies by 0.05 eV per atom and volumes by 1.5% on average. Its competing phases and elements may have used any of our builds. Put on one zero, their energies agreed within 0.13 meV per atom in nine of ten, but about one magnetic run in fifty ended in another state."}, "notes": ["A learned potential took the relaxation's first steps, and DFT finished it. No distortion of lower symmetry was looked for, except any that an order of spins or orbitals brings, so the crystal may be unstable against one.", "The hull is built from a list of measured and predicted phases of these elements, in the same method. Most of those were relaxed by a learned potential and then loosely by DFT, which in a few left the potential's cell as it was.", "The states at the Fermi level are averaged over about 0.1 eV.", "A label such as La1 counts that element's sites, in the structure's order.", "The formation energy is relative to double hcp La, diamond Ge and diamond Si."], "structure": {"cell": {"a": 6.713, "b": 4.598, "c": 13.669}, "sites": [["La", "2a", 0, 0, 0], ["La", "2a", 0, 0, 0.272], ["La", "2b", 0.5, 0, 0.0976], ["La", "2b", 0.5, 0, 0.8203], ["Ge", "4c", 0.3055, 0, 0.4521], ["Si", "4c", 0.1843, 0, 0.6435]], "relaxed_in": "r²SCAN", "before_relaxation": {"source": "a calculated one from the Open Quantum Materials Database", "space_group": "Amm2", "cell": {"a": 6.704, "b": 4.594, "c": 13.571}, "sites": [["La", "2a", 0, 0, 0], ["La", "2a", 0, 0, 0.2717], ["La", "2b", 0.5, 0, 0.1001], ["La", "2b", 0.5, 0, 0.8218], ["Ge", "4c", 0.3037, 0, 0.4534], ["Si", "4c", 0.1859, 0, 0.6439]]}}, "values": {"formation_energy_eV_per_atom": -0.872, "energy_above_hull_meV_per_atom": 16, "cohesive_energy_eV_per_atom": 4.97, "band_gap_eV": 0.0, "states_at_fermi_level_per_eV_per_atom": 0.67, "unenhanced_sommerfeld_coefficient_mJ_per_K2_per_mol_of_atoms": 1.57, "density_g_per_cm3": 5.96, "volume_Å3_per_atom": 26.37, "magnetic_order": "none", "dimensions_of_bonding": 3, "is_polar": true, "nearest_neighbours_Å": {"Si–Si": 2.47, "Ge–Ge": 2.61, "La–Ge": 3.15, "La–Si": 3.15}, "neighbours": {"La1": "4 Ge at 3.15 Å, 4 Si at 3.27 Å and 5 La (2 at 3.61, 1 at 3.72 and 2 at 3.87 Å)", "La2": "4 Si at 3.15 Å, 2 Ge at 3.20 Å and 3 La (1 at 3.72 and 2 at 3.87 Å)", "La3": "4 Si at 3.19 Å, 4 Ge at 3.31 Å and 5 La (2 at 3.61, 1 at 3.79 and 2 at 3.81 Å)", "La4": "4 Ge at 3.20 Å, 2 Si at 3.21 Å and 3 La (1 at 3.79 and 2 at 3.81 Å)", "Ge": "1 Ge at 2.61 Å, 1 Si at 2.74 Å (Ge–Ge–Si 107°) and 7 La (2 at 3.15, 3 at 3.20 and 2 at 3.31 Å)", "Si": "1 Si at 2.47 Å, 1 Ge at 2.74 Å (Si–Si–Ge 107°) and 7 La at 3.15 to 3.27 Å"}, "lowest_mixture_of_other_formulas": [{"formula": "La4Ge3", "space_group": "I-43d", "share_of_atoms": 0.5, "formation_energy_eV_per_atom": -0.974, "structure_is_by_analogy": true}, {"formula": "La3Si4", "space_group": "Immm", "share_of_atoms": 0.375, "formation_energy_eV_per_atom": -0.783, "structure_is_from": "Alexandria"}, {"formula": "La3Ge2Si2", "space_group": "C2/m", "share_of_atoms": 0.125, "formation_energy_eV_per_atom": -0.859, "structure_is_from": "Alexandria"}], "energy_above_that_mixture_meV_per_atom": 16}, "notes_on_the_results": {"notes": ["Another structure of this formula, one built by analogy with a form of Ce₂GeSi, in space group Pmc2_1, lies 14 meV per atom above the crystal.", "No lower state came from starting with parallel or opposed spins."]}, "run_times": {"relaxation_and_ground_state": ["The learned potential PET-MAD, first guess at the structure, which DFT may not use (8 atoms): 14 s on 4 vCPUs (AMD EPYC).", "r²SCAN single point, 9 runs (8 atoms): from 10 s (160 k-points, light settings) to 77 s (160 k-points, spin-polarised, light settings) on 4 vCPUs (AMD EPYC), summing to 6.1 min.", "r²SCAN single point, 2 runs (16 atoms, 80 k-points, spin-polarised, light settings): 19 to 32 s each on 16 vCPUs (AMD EPYC).", "r²SCAN relaxation (8 atoms, 192 k-points, 5 steps): 14 s on 16 vCPUs (AMD EPYC).", "r²SCAN single point with band energies (8 atoms, 192 k-points, bands at 188 k-points): 16 s on 16 vCPUs (AMD EPYC).", "Together these used 47 vCPU-minutes."]}}